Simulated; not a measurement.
{"formula": "CuC10N2H6I4Br2", "space_group": "P-1", "property": "orbital make-up of the electronic states", "method": {"name": "r²SCAN+rVV10, with Löwdin's projections of the states", "program": "our DFT code", "known_error": "In our tests on 61 crystals, our DFT code and VASP agreed within 0.05 eV on a centre and 1 point on a share nine times in ten, but another choice of orbitals often changes a share by 10 to 60% of itself, and typically moves a centre by 0.1 eV, or by 0.3 for an early metal's d and 0.7 for a metal's p."}, "notes": ["Our DFT code projects the states on free atoms' orbitals, made orthogonal by Löwdin's method, and our own script averages over energy, so counts and shares are approximate.", "A shell's centre is the mean energy of the middle 80% of its filled states, over all its element's atoms, and its marks are the means around their 10% and 90% points. Its count includes its share of the bonds, so a formally empty shell has one too.", "Energies are from the valence-band top, and states are counted down to −12 eV. A shell may have gaps between its marks, so its centre is a mean and needn't be a level. Weight in a distant band can pull a mark far out, and the centre too.", "The shares of the highest filled and the lowest empty state are means over any states that are degenerate with them. Those within 0.3 eV can differ, since a flatter band nearby can outweigh that state.", "The rest of the states lies in shells that aren't named, such as most elements' outer s, or in no orbital, as between the atoms. Most metals' empty p shells aren't projected on, so their neighbours' counts and shares take in part of that weight.", "These states are calculated without spin–orbit coupling, which would split Br 4p and I 5p.", "The remaining notes are on the crystal's structure and ground state.", "Without a U, the gap in r²SCAN+rVV10 of a compound with moments on an open d shell can be several times too narrow.", "r²SCAN+rVV10 can choose the wrong magnetic order, or give one to a crystal that really has none."], "caution": "Some of these results are doubtful; see the notes after them.", "structure": {"cell": {"a": 6.602, "b": 8.471, "c": 8.576, "alpha": 71.57, "beta": 75.02, "gamma": 90.41}, "sites": [["Cu", "1a", 0, 0, 0], ["C", "2i", 0.0614, 0.3953, 0.1838], ["C", "2i", 0.097, 0.2772, 0.1014], ["C", "2i", 0.138, 0.6076, 0.7101], ["C", "2i", 0.2495, 0.8381, 0.7826], ["C", "2i", 0.2953, 0.7267, 0.693], ["N", "2i", 0.0556, 0.8358, 0.8827], ["H", "2i", 0.1678, 0.5173, 0.6433], ["H", "2i", 0.1863, 0.4877, 0.1668], ["H", "2i", 0.3669, 0.932, 0.7752], ["I", "2i", 0.3962, 0.2621, 0.9489], ["I", "2i", 0.3995, 0.2551, 0.4643], ["Br", "2i", 0.1007, 0.8108, 0.248]], "relaxed_in": "r²SCAN+rVV10", "starting_structure": "a measured one from the Crystallography Open Database"}, "values": {"filled_shells": {"Cu 3d": {"electrons_per_atom": 9.4, "centre_eV": -2.55, "lower_mark_eV": -4.2, "upper_mark_eV": -1.2}, "C 2p": {"electrons_per_atom": 2.7, "centre_eV": -5.47, "lower_mark_eV": -10.1, "upper_mark_eV": -1.9}, "N 2p": {"electrons_per_atom": 3.4, "centre_eV": -5.6, "lower_mark_eV": -9.8, "upper_mark_eV": -2.1}, "H 1s": {"electrons_per_atom": 0.7, "centre_eV": -6.53, "lower_mark_eV": -10.6, "upper_mark_eV": -3.8}, "I 5p": {"electrons_per_atom": 4.9, "centre_eV": -1.96, "lower_mark_eV": -4.7, "upper_mark_eV": -0.7}, "Br 4p": {"electrons_per_atom": 5.6, "centre_eV": -1.41, "lower_mark_eV": -3.3, "upper_mark_eV": -0.7}}, "shares_within_0.3_eV_of_the_valence_band_top_percent": {"Br 4p": 39, "Cu 3d": 20, "I 5p": 15, "N 2p": 13, "C 2p": 8, "H 1s": 1, "the rest": 5}, "shares_within_0.3_eV_of_the_conduction_band_bottom_percent": {"Cu 3d": 46, "Br 4p": 30, "N 2p": 11, "I 5p": 3, "C 2p": 2, "H 1s": 1, "the rest": 7}, "shares_of_the_highest_filled_state_percent": {"Br 4p": 47, "Cu 3d": 23, "N 2p": 14, "I 5p": 6, "C 2p": 4, "H 1s": 1, "the rest": 6}, "shares_of_the_lowest_empty_state_percent": {"Cu 3d": 46, "Br 4p": 29, "N 2p": 11, "I 5p": 3, "C 2p": 2, "H 1s": 1, "the rest": 8}, "other_spins_edge_below_the_valence_band_top_eV": 0.21, "other_spins_edge_above_the_conduction_band_bottom_eV": 1.69, "top_and_bottom_have_opposite_spins": true}, "ground_state": {"method": "r²SCAN+rVV10", "program": "our DFT code", "energy_above_hull_meV_per_atom": 308, "magnetic_order": "ferromagnetic", "kind_of_order_is_decided_in_this_method": false}, "notes_on_the_results": {"notes": ["What a shell has below the lowest energy that is counted, as in the 2s bands of N, O and F, is left out, so its count can be short. That limit may run through a band here, so the marks and centres of C 2p and H 1s may depend on it.", "The remaining notes are on the crystal's structure and ground state.", "The magnetic order is undecided, since the lowest states are too close to rank with confidence.", "The gap depends on the order: in r²SCAN+rVV10 and on the same k-points, another state, with opposed spins and no net moment, has a gap that is 0.05 eV wider."]}, "run_times": {"this_property": ["Our DFT code, r²SCAN+rVV10 single point with density of states (25 atoms, 4×4×4 k-mesh, 441-point k-mesh for the density of states, spin-polarised): 3.1 min on 16 vCPUs (Intel Xeon)."]}}